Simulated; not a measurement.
{"formula": "RuMo2Se4", "space_group": "P1", "property": "Bader charges", "method": {"name": "r²SCAN, with Bader's analysis of the density", "program": "our DFT code", "known_error": "In our tests on over 100 crystals, our DFT code's and VASP's mean charges of an element differed by 0.01 e in the median, and by about 0.3 e at most, in perchlorates, where our DFT code's match a calculation with all the electrons."}, "notes": ["Sites are numbered by element in the order of the structure's list, and are given only where an element's atoms differ by 0.05 e or more.", "A Bader charge is not an oxidation state: in a salt it's usually smaller, and in an alloy it also counts how the atoms share the space.", "Our own script averages the atoms' charges, and gives any maximum of the density on a bond between two like atoms of a non-metal or metalloid to those atoms."], "caution": "The crystal's structure or ground state is in some doubt; see the notes after the results.", "values": {"mean_charges_e": {"Ru": 0.26, "Mo": 0.97, "Se": -0.55}, "charges_of_unlike_sites_e": {"Mo1": 0.94, "Mo2": 1.02, "Mo3": 1.0, "Mo4": 0.94, "Se1": -0.61, "Se2": -0.61, "Se3": -0.36, "Se4": -0.6, "Se5": -0.61, "Se6": -0.59, "Se7": -0.5, "Se8": -0.53}, "mean_basin_volumes_Å3": {"Ru": 14.6, "Mo": 13.5, "Se": 27.6}}, "structure": {"cell": {"a": 6.715, "b": 6.74, "c": 6.759, "alpha": 92.69, "beta": 92.99, "gamma": 94.24}, "sites": [["Ru", "1a", 0, 0, 0], ["Ru", "1a", 0.1327, 0.6846, 0.1714], ["Mo", "1a", 0.0915, 0.4758, 0.8183], ["Mo", "1a", 0.311, 0.8234, 0.86], ["Mo", "1a", 0.7847, 0.6461, 0.9538], ["Mo", "1a", 0.9621, 0.7852, 0.6476], ["Se", "1a", 0.1689, 0.1145, 0.6914], ["Se", "1a", 0.2805, 0.614, 0.5294], ["Se", "1a", 0.3225, 0.0128, 0.192], ["Se", "1a", 0.416, 0.505, 0.0337], ["Se", "1a", 0.6778, 0.9673, 0.7846], ["Se", "1a", 0.7574, 0.4507, 0.624], ["Se", "1a", 0.8283, 0.8508, 0.2804], ["Se", "1a", 0.9194, 0.3575, 0.1418]], "relaxed_in": "r²SCAN", "starting_structure": "a calculated one from the Alexandria database"}, "ground_state": {"method": "r²SCAN", "program": "our DFT code", "energy_above_hull_meV_per_atom": 48, "magnetic_order": "none"}, "notes_on_the_results": {"notes": ["The remaining notes are on the crystal's structure and ground state.", "The crystal lies 48 meV per atom above another structure of this formula, one from the Materials Project in space group P-1.", "At its size, the gap in r²SCAN is typically 20 to 40% too narrow, by our tests, and can be under half the real one."]}, "run_times": {"this_property": ["Our DFT code, r²SCAN single point with Bader charges (14 atoms, 128 k-points): 27 s on 16 vCPUs (AMD EPYC)."]}}